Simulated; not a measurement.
{"formula": "ZrAgAu", "space_group": "Imm2", "property": "optical response and colour of a metal", "method": {"name": "r²SCAN", "program": "dft", "known_error": "In our tests on 21 metals, its reflectance near 633 nm missed the measured one by 4 percentage points in the median, but by 19 to 28 in copper, TiN and AuAl₂, and in an earlier test by 38 in VN."}, "notes": ["The spectrum is that of independent particles, without local fields or spin–orbit coupling. The free electrons' damping isn't calculated, but taken as 0.1 eV. The transitions between bands are smeared by 0.1 eV, and their lifetimes, which would smooth peaks and dips, are left out.", "A reflectance is a flat surface's at normal incidence, and the colour is that of its mirror reflection in daylight. They and ε are means over polarisations. The film is free-standing and has that mean ε, and the sunlight is AM1.5G. The sphere is far smaller than the wavelength, and a value for a range is a mean over photon energy.", "r²SCAN puts the filled d bands of Ag and Au too high, so any transitions from them begin too low, in a true metal by some tenths of an eV.", "The lowest plasmon is taken as the first energy at which ε₁ rises through zero with an ε₂ under 2, or under 5 if that zero is sharp. The strongest peak of energy loss can lie far higher. Over 8 eV ε₁ often grazes zero, so the plasmon can be many eV wide, and another zero could have counted. Its energy hasn't been tested against measurement."], "values": {"unscreened_plasma_energy_of_free_electrons_eV": 4.13, "least_unscreened_plasma_energy_over_polarisations_eV": 3.13, "polarisation_of_plasmon_and_onset": "along a", "lowest_plasmon_eV": 11.05, "interband_onset_eV": null, "reflectance_percent": {"450 nm": 50, "550 nm": 55, "633 nm": 53, "650 nm": 53}, "permittivity_at_633_nm": {"ε1": 4.4, "ε2": 24}, "interband_ε2": {"0.5 eV": 10, "0.75 eV": 15, "1 eV": 23, "1.25 eV": 25, "1.5 eV": 25, "2 eV": 24, "3 eV": 10, "5 eV": 11}, "colour_CIELAB": {"L*": 79, "a*": -2, "b*": 4, "C*": 5}, "sunlight_absorbed_by_an_opaque_piece_percent": 46, "daylight_through_a_10_nm_film_percent": 21, "width_of_hyperbolic_range_eV": 0.11, "absorption_of_a_small_sphere_in_water_um2_per_um3": {"400 to 700 nm": 16, "700 to 1350 nm": 4.8}, "mean_interband_ε2_from_800_to_2500_nm": 20}, "structure": {"cell": {"a": 3.243, "b": 3.913, "c": 8.832}, "sites": [["Zr", "2a", 0, 0, 0], ["Ag", "2a", 0, 0, 0.3275], ["Au", "2a", 0, 0, 0.6651]], "relaxed_in": "r²SCAN", "starting_structure": "a calculated one from the Alexandria database"}, "ground_state": {"method": "r²SCAN", "program": "dft", "energy_above_hull_meV_per_atom": 40, "magnetic_order": "none"}, "notes_on_the_results": {"notes": ["The free electrons' plasma energy is 4.13 eV (5.2 along a, 3.7 along b and 3.1 along c). The plasmon is given for light polarised along a, where the crystal conducts best. That polarisation's ε₁ first rises through zero at 0.97 eV, but with an ε₂ of 19 that is too damped to count as a plasmon. The lowest zero that is sharp, or has little loss, is the plasmon at 11.05 eV.", "Up to 8 eV, the mean ε₂ of the transitions between bands has local peaks of 26 at 1.4 eV and 11 at 5.3 eV. For light polarised along a, the ε₂ of the transitions between bands is already over 1 at 0.3 eV, the lowest energy that is looked at, so no onset is given. A clear window, in which it stays under 1 just above the plasmon, is looked for only where the plasmon lies under 5 eV.", "At 633 nm, by axis, ε is 2.8 + 24i along a, 1.7 + 15i along b and 8.6 + 33i along c. Depending on the polarisation, it reflects 55% along a, 47% along b and 59% along c, a contrast of 12 points.", "Between 0.5 and 5 eV, a small sphere of it in water absorbs with its most prominent peak at 3.40 eV, where its cross-section for each volume is 33 μm² per μm³ and ε is −0.30 + 6.6i for the polarisation that absorbs most. By 5 eV that cross-section has risen further, to 40. The sphere's plasmon needs ε₁ near −3.5 and a small ε₂.", "From 0.64 eV to 0.75 eV the crystal is hyperbolic: ε₁ is negative for one polarisation and positive for another, and in both larger in size than ε₂. The loss matters least at 0.72 eV, where ε is −22 + 17i along a, 4.7 + 22i along b and 21 + 17i along c. Its lower end is set by the positive ε₁, and just beyond it ε is 14 + 15i along c. Its upper end is set by the negative ε₁, and just beyond it ε is −16 + 17i along a."]}, "run_times": {"this_property": ["r²SCAN single point with independent-particle optics (3 atoms, 1,125 k-points, 49 bands, k·p interpolation between the k-points): 44 s on 4 vCPUs (AMD EPYC)."]}}